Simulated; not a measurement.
{"formula": "K3PO4·7H2O", "space_group": "P2_1", "property": "refractive index and optical absorption", "method": {"name": "r²SCAN by independent particles, moved to HSE06's gap, without excitons, local fields, phonons or spin–orbit coupling", "program": "dft", "known_error": "In our tests on 54 crystals with direct gaps over 1.2 eV, it missed the refractive index measured below the gap by 3% on average, while Abbe numbers were about a quarter too high, and absorption near the edge was often only half the measured."}, "notes": ["The onsets share the error of HSE06's gap. In our tests on 19 crystals other than halides to which it gave over 6 eV, HSE06 missed the measured gap, mostly an edge of absorption, by 0.65 eV on average, and was usually too narrow.", "The remaining notes are on the crystal's structure and ground state.", "The gap in r²SCAN is typically 20 to 30% too narrow, by our tests."], "structure": {"cell": {"a": 7.838, "b": 9.311, "c": 8.428, "beta": 108.93}, "sites": [["K", "2a", 0.0265, 0, 0.3161], ["K", "2a", 0.0745, 0.1273, 0.7673], ["K", "2a", 0.3545, 0.6045, 0.1241], ["H", "2a", 0.0389, 0.3237, 0.4142], ["H", "2a", 0.0749, 0.7786, 0.9373], ["H", "2a", 0.1155, 0.2027, 0.1343], ["H", "2a", 0.1596, 0.7684, 0.6055], ["H", "2a", 0.2629, 0.3481, 0.3466], ["H", "2a", 0.2942, 0.4724, 0.4783], ["H", "2a", 0.3314, 0.9692, 0.9906], ["H", "2a", 0.3251, 0.8467, 0.8569], ["H", "2a", 0.3423, 0.2987, 0.9523], ["H", "2a", 0.3505, 0.4163, 0.8166], ["H", "2a", 0.3437, 0.1025, 0.5137], ["H", "2a", 0.3471, 0.7865, 0.4594], ["H", "2a", 0.3666, 0.9618, 0.6243], ["H", "2a", 0.4026, 0.8792, 0.3313], ["P", "2a", 0.4749, 0.1493, 0.2479], ["O", "2a", 0.0053, 0.6948, 0.9499], ["O", "2a", 0.0311, 0.7607, 0.5377], ["O", "2a", 0.2122, 0.4413, 0.3671], ["O", "2a", 0.2667, 0.8816, 0.9369], ["O", "2a", 0.2781, 0.381, 0.8851], ["O", "2a", 0.311, 0.1772, 0.3085], ["O", "2a", 0.3103, 0.8102, 0.3402], ["O", "2a", 0.3275, 0.0619, 0.6156], ["O", "2a", 0.3899, 0.776, 0.6928], ["O", "2a", 0.412, 0.1394, 0.0549], ["O", "2a", 0.4337, 0.5066, 0.6766]], "relaxed_in": "r²SCAN", "starting_structure": "a measured one, of the deuterated compound, from the Crystallography Open Database"}, "values": {"refractive_index_at_long_wavelengths": 1.48, "electronic_permittivity": 2.18, "refractive_index_at_589_nm": 1.48, "birefringence_at_long_wavelengths": 0.008, "birefringence_at_589_nm": 0.008, "abbe_number": 81, "onset_of_direct_absorption_at_1_per_μm_eV": 7.64, "onset_above_band_gap_eV": 1.33, "onset_of_direct_absorption_at_10_per_μm_eV": 8.16, "direct_absorption_at_589_nm_per_μm": 0, "efficiency_of_an_ideal_solar_cell_0.5_μm_thick_by_direct_absorption_percent": 0.0}, "ground_state": {"method": "r²SCAN", "program": "dft", "energy_above_hull_meV_per_atom": 0, "magnetic_order": "none"}, "notes_on_the_results": {"notes": ["Every transition is moved up by 1.12 eV, which makes the least direct gap 6.30 eV, as in HSE06. That is also its band gap.", "The transition across r²SCAN's least direct gap, at Γ, is forbidden or nearly so: its Kane energy 2|p|²/m is under 0.01 eV. The first transition at that point whose mean Kane energy is 1 eV or more lies 1.49 eV higher.", "Direct absorption that is under 1 per μm, but can still matter in a thick piece, begins at the least direct gap of 6.30 eV.", "Some polarisation reaches 1 per μm at 7.59 eV, and at 7.72 eV all of them do, a spread of 0.13 eV. The first polarisation lies nearly perpendicular to the ab plane and the last along a, 83° apart.", "Up to 13 eV, the mean ε₂, smoothed, has a peak of 1.8 at 11.6 eV."]}, "run_times": {"this_property": ["HSE06 single point with band energies (58 atoms, 8 k-points, bands at 5 k-points): 63 s on 16 vCPUs (AMD EPYC).", "r²SCAN single point with independent-particle optics, 2 runs (58 atoms, 36 k-points): 34 s (1 k-point for the optics, 95 empty bands) and 8.0 min (141 empty bands) on 16 vCPUs (AMD EPYC).", "Together these used 2.6 vCPU-hours."]}}